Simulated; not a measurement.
{"formula": "Fe2(SeO3)3", "space_group": "P6_3/m", "property": "surface energy and band edges", "of": {"face": "(1 1 -2 2)", "termination": "O (out of SeO), with 2 O (out of 3 O) at 0.14 Å, SeO at 0.30 Å, 2 Fe (out of Fe2SeO) at 0.46 Å, SeO (out of Fe2SeO) at 0.92 Å, O (out of 3 O) at 1.26 Å, Se (out of SeO) at 1.41 Å and O at 1.85 Å beneath it as cut"}, "method": {"name": "r²SCAN+U (U = 2.5 eV on Fe) on a slab, with HSE06 for the band edges that are marked so", "program": "dft", "known_error": "Magnets with a gap are untested, and on ten faces of other crystals ionisation energies were on average 0.8 eV too low in r²SCAN and 0.4 eV off in HSE06, and up to 1.7 and 1.1 too low. No slab in those tests had a U."}, "notes": ["The slab was started in the crystal's magnetic order, and no other was tried at the face.", "The band edges are the crystal's own, and leave out the face's states in the gap.", "The moments are sizes, for each element's outermost atoms, however deep those lie. Each is within a sphere whose radius is about 0.4 of its atom's shortest bond, so a change in that bond at the face changes the value by that alone.", "The cut isn't flat, but goes round some atoms.", "The cut breaks 8.1 Fe–O (2.12 Å) bonds per nm², for the two new faces together.", "With a U, the d or f electrons at a face may have several states, and no other was sought.", "The slab is bare and stoichiometric. A learned potential (PET-OMat) chose its cut and starting positions, from which r²SCAN+U relaxed it, with its middle held. A reconstruction may have been missed.", "The remaining notes are on the crystal's structure and ground state.", "In our tests on oxides, the gap in r²SCAN with a U missed measured ones by 0.5 eV on average, and was about as often too wide as too narrow.", "r²SCAN+U can choose the wrong magnetic order, or give one to a crystal that really has none."], "structure": {"cell": {"a": 7.942, "c": 7.371}, "sites": [["Fe", "4f", "1/3", "2/3", 0.0467], ["Se", "6h", 0.3056, 0.0331, 0.25], ["O", "6h", 0.1203, 0.5221, 0.25], ["O", "12i", 0.1781, 0.7599, 0.5706]], "relaxed_in": "r²SCAN+U (U = 2.5 eV on Fe)", "starting_structure": "a measured one from the Crystallography Open Database", "slab": {"atoms": 168, "thickness_A": 16.2, "surface_cell": {"a": 10.84, "b": 13.76, "gamma": 90.0}}}, "values": {"surface_energy_J_per_m2": 0.33, "ionisation_energy_eV": 6.95, "electron_affinity_eV": 4.24, "ionisation_energy_hse06_eV": 7.6, "electron_affinity_hse06_eV": 3.94, "gap_at_face_eV": 2.12, "filled_surface_states_above_valence_top_eV": 0.27, "empty_surface_states_below_conduction_bottom_eV": 0.32, "tensile_surface_stress_averaged_over_directions_N_per_m": 0.4, "outer_atoms_move_out_from_slab_middle_A": {"O": 0.33}, "moment_within_spheres_of_topmost_atoms_μB": {"Fe": 3.79}, "their_moment_within_spheres_in_the_crystal_μB": {"Fe": 3.95}}, "ground_state": {"method": "r²SCAN+U", "program": "dft", "energy_above_hull_meV_per_atom": 0, "magnetic_order": "antiferromagnetic"}, "run_times": {"this_property": ["The learned potential PET-OMat, first guess at the structure, which DFT may not use (28 atoms): 9 s on 4 vCPUs (AMD EPYC).", "The learned potential PET-OMat, screening and relaxations of candidate slabs, 5 runs: from 10 s (at most 96 atoms) to 12 min (at most 200 atoms, 10 faces) on 16 vCPUs, summing to 26 min.", "r²SCAN+U relaxation in a fixed cell, 6 runs (spin-polarised, cell with vacuum): from 81 s (56 atoms, 9 k-points, 7 steps) to 3.6 min (168 atoms, 4 k-points, 6 steps) on 16 vCPUs, summing to 15 min.", "r²SCAN+U single point, 12 runs (spin-polarised): from 16 s (56 atoms, 4 k-points, cell with vacuum) to 3.3 min (168 atoms, 4 k-points, cell with vacuum) on 16 vCPUs, summing to 11 min.", "r²SCAN+U single point with band energies, 4 runs (spin-polarised): from 8 s (28 atoms, 3×3×3 k-mesh, bands at 1 k-point) to 4.8 min (168 atoms, 4 k-points, bands at 14 k-points, cell with vacuum) on 16 vCPUs, summing to 10 min.", "HSE06 single point with band energies (28 atoms, 3×3×3 k-mesh, bands at 4 k-points, spin-polarised): 1.8 min on 16 vCPUs (AMD EPYC).", "HSE06 single point, 3 runs (spin-polarised, cell with vacuum): from 1.8 min (56 atoms, 4 k-points) to 8.9 min (84 atoms, 4 k-points) on 16 vCPUs, summing to 16 min.", "Together these used 22 vCPU-hours.", "These runs were for 3 cuts of its faces together."]}}